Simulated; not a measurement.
{"formula": "Y2CuB2", "space_group": "Cmmm", "property": "Bader charges", "method": {"name": "r²SCAN, with Bader's analysis of the density", "program": "our DFT code", "known_error": "In our tests on over 100 crystals, our DFT code's and VASP's mean charges of an element differed by 0.01 e in the median, and by about 0.3 e at most, in perchlorates, where our DFT code's match a calculation with all the electrons."}, "notes": ["A Bader charge is not an oxidation state: in a salt it's usually smaller, and in an alloy it also counts how the atoms share the space.", "Our own script averages the atoms' charges, and gives any maximum of the density on a bond between two like atoms of a non-metal or metalloid to those atoms.", "Electrons between the atoms, as in an electride, count as an atom's unless the density has a maximum there."], "caution": "The crystal's structure or ground state is in some doubt; see the notes after the results.", "structure": {"cell": {"a": 3.193, "b": 13.922, "c": 3.612}, "sites": [["Y", "4i", 0, 0.1312, 0], ["Cu", "2c", 0.5, 0, 0.5], ["B", "4j", 0, 0.2711, 0.5]], "relaxed_in": "r²SCAN", "starting_structure": "a calculated one from the Open Quantum Materials Database"}, "values": {"mean_charges_e": {"Y": 1.59, "Cu": -1.21, "B": -0.98}, "mean_basin_volumes_Å3": {"Y": 15.2, "Cu": 23.5, "B": 13.2}}, "ground_state": {"method": "r²SCAN", "program": "our DFT code", "energy_above_hull_meV_per_atom": 87, "magnetic_order": "ferromagnetic", "kind_of_order_is_decided_in_this_method": false}, "notes_on_the_results": {"notes": ["The remaining notes are on the crystal's structure and ground state.", "The magnetic order is undecided, since the lowest states are too close to rank with confidence. DFT often gives a metal weak moments that the real one lacks, so this one's may not be real."]}, "run_times": {"this_property": ["Our DFT code, r²SCAN single point with Bader charges (5 atoms, 1,188 k-points, spin-polarised): 55 s on 4 vCPUs (AMD EPYC)."]}}